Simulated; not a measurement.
{"formula": "C16H8O10V2", "space_group": "I4_122", "property": "refractive index and optical absorption", "method": {"name": "r²SCAN+rVV10 by independent particles, moved to HSE06's gap, without excitons, local fields, phonons or spin–orbit coupling", "program": "dft", "known_error": "We have no test on magnets, and in our tests on 54 other crystals with direct gaps over 1.2 eV, it missed the refractive index measured below the gap by 3% on average."}, "notes": ["The onsets share the error of HSE06's gap. In our tests on seven magnetic oxides of Ti or V, HSE06's gap was 0.9 to 2.2 eV wider than the measured one.", "Coordinates of k are in the reciprocal axes of the conventional cell.", "The remaining notes are on the crystal's structure and ground state.", "Without a U, the gap in r²SCAN+rVV10 of a compound with moments on an open d shell can be several times too narrow.", "r²SCAN+rVV10 can choose the wrong magnetic order, or give one to a crystal that really has none."], "caution": "Some of these results are doubtful; see the notes after them.", "values": {"refractive_index_at_long_wavelengths": 1.49, "electronic_permittivity": 2.21, "refractive_index_at_589_nm": 1.52, "refractive_index_at_589_nm_by_polarisation": {"across c": 1.47, "along c": 1.61}, "birefringence_at_long_wavelengths": 0.125, "birefringence_at_589_nm": 0.137, "abbe_number": 22, "onset_of_direct_absorption_at_1_per_μm_eV": 3.27, "onset_above_band_gap_eV": 0.15, "onset_of_direct_absorption_at_10_per_μm_eV": 4.33, "direct_absorption_at_589_nm_per_μm": 0, "efficiency_of_an_ideal_solar_cell_0.5_μm_thick_by_direct_absorption_percent": 0.8}, "structure": {"cell": {"a": 15.106, "c": 12.076}, "sites": [["V", "8e", 0.1896, 0.8104, 0], ["H", "8c", 0, 0, 0.1165], ["H", "8f", 0.6874, 0.25, 0.125], ["H", "16g", 0.0664, 0.6258, 0.8276], ["C", "8c", 0, 0, 0.2061], ["C", "8c", 0, 0, 0.439], ["C", "16g", 0.0382, 0.5695, 0.8703], ["C", "16g", 0.0403, 0.5684, 0.9856], ["C", "16g", 0.0886, 0.64, 0.0449], ["O", "8f", 0.7512, 0.25, 0.125], ["O", "16g", 0.103, 0.7108, -0.0078], ["O", "16g", 0.1138, 0.6234, 0.1423]], "relaxed_in": "r²SCAN+rVV10", "starting_structure": "a measured one from the Crystallography Open Database"}, "ground_state": {"method": "r²SCAN+rVV10", "program": "dft", "energy_above_hull_meV_per_atom": 175, "magnetic_order": "antiferromagnetic"}, "notes_on_the_results": {"notes": ["Every transition is moved up by 2.13 eV, which makes the least direct gap 3.14 eV, as in HSE06. The band gap in HSE06 is 3.12 eV, and without phonons nothing is absorbed between the two.", "The transition across r²SCAN+rVV10's least direct gap, at the zone-boundary point k = (0.5, 0.5, 0), is forbidden or nearly so: its Kane energy 2|p|²/m is under 0.01 eV. The first transition at that point whose mean Kane energy is 1 eV or more lies 2.87 eV higher.", "Some polarisation reaches 1 per μm at 3.25 eV, but from 3.40 to 4.19 eV none does, and only at 4.27 eV do they all. By axis, it is first reached at 4.20 eV across c and 3.25 eV along c. In between, the strongest absorption falls back to 0.00 per μm, at 3.66 eV.", "Up to 10 eV, the mean ε₂, smoothed by 0.1 eV, has peaks of 1.1 at 4.5 eV, 2.6 at 6.0 eV, 2.8 at 6.6 eV and 2.0 at 7.1 eV.", "Sunlight (AM1.5G) offers 1.3 mA/cm² above the band gap of 3.12 eV, of which a film 500 nm thick on a mirror, with no reflection at its front, absorbs 0.3. With only the radiative loss of a perfect absorber with that gap, a film's efficiency would be 0.8%. That is as uncertain as the absorption near the edge.", "The shift exceeds the gap that it corrects, so the strength of the absorption near the edge is uncertain. Where that absorption is strong, the index is uncertain too, even at long wavelengths. In a magnet one shift for all transitions is crude, and those within an ion's own shell, which colour many such crystals, are missing.", "A weaker band lies below the main absorption, and the onset at 1 per μm may be either's."]}, "run_times": {"this_property": ["HSE06 single point with band energies (72 atoms, 2×2×2 k-mesh, bands at 1 k-point, spin-polarised): 83 s on 32 vCPUs (AMD EPYC).", "r²SCAN+rVV10 single point with independent-particle optics (72 atoms, 3×3×3 k-mesh, 444 bands, k·p interpolation between the k-points, spin-polarised): 4.3 min on 16 vCPUs (AMD EPYC).", "r²SCAN+rVV10 single point with independent-particle optics (72 atoms, 3×3×3 k-mesh, 1 k-point for the optics, 118 empty bands, spin-polarised): 5.5 min on 16 vCPUs (AMD EPYC).", "Together these used 3.4 vCPU-hours."]}}